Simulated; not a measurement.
{"formula": "BaAg2ZrF8", "space_group": "P2/m", "property": "refractive index and optical absorption", "method": {"name": "r²SCAN by independent particles, moved to HSE06's gap, without excitons, local fields, phonons or spin–orbit coupling", "program": "dft", "known_error": "In our tests on 54 crystals with direct gaps over 1.2 eV, it missed the refractive index measured below the gap by 3% on average, while Abbe numbers were about a quarter too high, and absorption near the edge was often only half the measured."}, "notes": ["The onsets rest on HSE06's gap, which is too narrow in such halides, and leave out excitons, which lower a real edge and so take back part of that error. In our tests on five, that gap lay from 1.5 eV under the measured edge of absorption to 0.3 above it.", "The remaining notes are on the crystal's structure and ground state.", "r²SCAN puts Cu's and Ag's filled d levels too high, so such a compound's gap is typically 1 to 2 eV too narrow, and can close."], "caution": "Some of these results are doubtful; see the notes after them.", "values": {"refractive_index_at_long_wavelengths": 1.58, "electronic_permittivity": 2.49, "refractive_index_at_589_nm": 1.59, "refractive_index_at_589_nm_by_polarisation": {"at 39° from a": 1.57, "along b": 1.6, "at 44° from c": 1.61}, "birefringence_at_long_wavelengths": 0.034, "birefringence_at_589_nm": 0.035, "abbe_number": 62, "onset_of_direct_absorption_at_1_per_μm_eV": 5.44, "onset_above_band_gap_eV": 1.02, "onset_of_direct_absorption_at_10_per_μm_eV": 6.35, "direct_absorption_at_589_nm_per_μm": 0, "efficiency_of_an_ideal_solar_cell_0.5_μm_thick_by_direct_absorption_percent": 0.0}, "structure": {"cell": {"a": 4.416, "b": 7.892, "c": 5.602, "beta": 95.54}, "sites": [["Ag", "2i", 0, 0.247, 0], ["Ba", "1g", 0.5, 0, 0.5], ["Zr", "1h", 0.5, 0.5, 0.5], ["F", "2m", 0.0205, 0, 0.7549], ["F", "2n", 0.1058, 0.5, 0.284], ["F", "4o", 0.399, 0.3045, 0.7149]], "relaxed_in": "r²SCAN", "starting_structure": "a calculated one from the Alexandria database"}, "ground_state": {"method": "r²SCAN", "program": "dft", "energy_above_hull_meV_per_atom": 98, "magnetic_order": "none"}, "notes_on_the_results": {"notes": ["Every transition is moved up by 1.50 eV, which makes the least direct gap 4.43 eV, as in HSE06. That is also its band gap, to within 0.02 eV.", "The transition across r²SCAN's least direct gap, at Γ, is forbidden or nearly so: its Kane energy 2|p|²/m is under 0.01 eV. No transition at that point up to 3.0 eV higher has a mean Kane energy of 1 eV.", "Direct absorption that is under 1 per μm, but can still matter in a thick piece, begins at the least direct gap of 4.43 eV.", "Some polarisation reaches 1 per μm at 5.39 eV, and at 5.73 eV all of them do, a spread of 0.34 eV. The first polarisation lies along b and the last along b, 0° apart. In between, the strongest absorption falls back to 1.4 per μm, at 5.62 eV.", "Up to 11 eV, the mean ε₂, smoothed by 0.1 eV, has peaks of 0.51 at 6.4 eV and 2.8 at 10.2 eV.", "Spin–orbit coupling, which is left out, narrows the band gap by 0.07 eV, and may move the onsets by as much."]}, "run_times": {"this_property": ["HSE06 single point with band energies (12 atoms, 48 k-points, bands at 4 k-points): 21 s on 16 vCPUs (AMD EPYC).", "r²SCAN single point with independent-particle optics, 2 runs (12 atoms, 84 k-points): 19 s (1 k-point for the optics, 31 empty bands) and 5.4 min (51 empty bands, k·p interpolation between the k-points) on 4 vCPUs (AMD EPYC).", "Together these used 28 vCPU-minutes."]}}